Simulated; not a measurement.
{"property": "hyperfine couplings of a paramagnetic defect, as ESR and ENDOR would see them", "host": "crystalline InGaZnO₄, with Ga and Zn ordered in rows", "formula": "InGaZnO4", "defect": "Sn on a site of Ga next to an interstitial F", "symbol": "Sn_Ga–F_i", "charge": 1, "spin_S": "1/2", "method": "Every coupling is calculated by DFT, and not measured, in the plane-wave PAW program VASP 6.6.1 (a patched build), with the tensors as in Szász, Hornos, Marsman and Gali (Phys. Rev. B 88, 075202). Each is under its method's name: the screened hybrid HSE06; DD-PBE0, an unscreened hybrid with a share of 1/ε∞ = 0.247 of exact exchange (with ε∞ from r²SCAN in our DFT code); the meta-GGA r²SCAN; or the GGA PBEsol. With less exact exchange a trapped carrier tends to spread further. The cell has 168 sites, on r²SCAN's lattice from our DFT code, with the Γ point alone, a cutoff of 405 eV and the PAW files F, Ga_d_GW, In_d, O, Sn_d_GW and Zn_GW. The starting structure and the spin came from an earlier search over sites, shapes and spins, in r²SCAN and HSE06 in our DFT code. HSE06 relaxed it at that spin, aiming at forces under 0.05 eV/Å. Each method was then made self-consistent at that one structure and spin, from HSE06's orbitals. The contact term includes VASP's perturbative term for the core's polarisation at F and O, which VASP finds with a GGA's potential in every method. It leaves out the frozen core's polarisation at Ga, In, Sn and Zn. The calculation is scalar-relativistic, with no spin–orbit coupling, and so has no g shift and no orbital term. It has no vibrations either. Nuclear spins, moments and abundances are from EasySpin's table, after Stone (IAEA INDC(NDS)-0658 and 0650). For Zn the quadrupole moment is from Stone's later table (INDC(NDS)-0833).", "lab_check": "For nuclei other than transition-metal guests' own, the method passed its check against 73 measured couplings of 45 centres: HSE06's median error in a coupling's size was 7%, with 65 within 30%. DD-PBE0's was 7%, r²SCAN's 10% and PBEsol's 19%. HSE06's median error in 16 measured quadrupole couplings' sizes was 8%, and 58 of 71 centres had the point group of their source's model. Signs weren't checked, and many of the measured values were read from abstracts or from others' tables. Another 8 measured centres have no finished calculation.", "known_error": "In tests in HSE06 on a few centres, the largest coupling of the atom with the most spin changed by up to 7% in a cell twice as large (5 centres, in SiC, AlN, Si₃N₄ and HfO₂), by up to 3% with a higher cutoff and finer grids (9 centres), and by under 1% when relaxed further (10). In the first two of those tests, weaker couplings changed by up to 11% and 6%. All of those were at the Γ point. For five more centres in smaller cells of InGaZnO₄, In₂O₃ and ZnO, three of them at a mean-value point, the higher cutoff and finer grids changed none by over 4%. In narrower gaps the spin reaches further, and the errors are larger: for Se⁺ in Si, in PBEsol, 512 sites on a mesh changed the nearest Si's coupling by about 20%, and a weaker one by over a factor of two. Each PAW file was tested on a few small radicals or free ions, against all-electron X2C in PySCF in the same functional, with the coupling's operator by our own code. Each isotope below has VASP's error in a for the worst test with s-like spin, and for the worst with pure p or d spin, whose a comes from polarisation alone, where there was such a test. Those errors are percentages of the all-electron HSE06 value, and a positive one lies on the side away from zero. With p or d spin, much of r²SCAN's and PBEsol's difference from HSE06 in a is this error in the core's treatment, so b and the atoms' spins compare the functionals more fairly. The field gradients weren't tested in that way. Quadrupole couplings of B, Zn, Ga, Ge and In may be somewhat off. Searching 61 defects again, with three times the random moves, found a lower state at 7 of their 183 stable charges (4%).", "definitions": "Couplings are for H = S·A·I, with the state's whole spin S, and include the sign of the isotope's magnetic moment. The isotropic part a is the contact term. The axial part b is half of the dipolar principal value of largest size, so an axial tensor has a + 2b along its axis and a − b across it. At g = 2, 28.0 MHz splits a line by 1 mT. Vzz is the electric field gradient's principal value of largest size, and η is |Vxx − Vyy|/|Vzz|. In the methods other than HSE06, b and Vzz are from the principal values whose axes lie nearest to HSE06's. An atom's spin is the net spin, in electrons, of all the space that is nearer to it than to any other atom, so a vacancy's is shared among its neighbours. The parts by angular momentum are those within its PAW sphere, which misses much of a diffuse orbital and can take in some of a neighbour's. Places are in Å from the defect's middle. They and the axes are in the Cartesian frame of the primitive cell below. A small v is a vacancy.", "structure_in_HSE06": {"in_words": "One F lies between the sites, with 2 Zn at 1.95 Å, 1 Sn at 2.07 Å and 3 O at 2.29 to 2.36 Å. One Sn lies on a 5-fold site of Ga, with 5 O at 2.01 to 2.11 Å and 1 F at 2.07 Å. Those two atoms are 2.07 Å apart.", "atoms_as_element_x_y_z_spin": ["F 0.90 0.51 -0.07 0.02", "Sn -0.90 -0.51 0.07 0.00", "Zn 2.39 -0.74 0.00 0.00", "Zn 0.58 2.44 0.00 0.00", "O -2.61 -1.51 0.34 0.00", "O -0.97 -0.56 -1.94 0.00", "O 0.64 -1.80 0.29 0.00", "O -1.23 1.47 0.31 0.00", "O -0.99 -0.57 2.19 0.00", "O 2.76 1.63 0.66 0.54", "O 2.34 -0.59 -1.99 0.00", "O 0.66 2.33 -2.00 0.00", "O 2.40 -0.53 2.27 0.00", "O 0.74 2.35 2.29 0.00", "O 3.96 2.29 2.41 0.43"]}, "spin_on_all_atoms_by_element": {"HSE06": {"F": 0.02, "Ga": -0.02, "In": 0.0, "O": 0.99, "Sn": 0.0, "Zn": 0.01}, "DD-PBE0": {"F": 0.02, "Ga": -0.02, "In": 0.0, "O": 0.99, "Sn": 0.0, "Zn": 0.01}, "r²SCAN": {"F": 0.02, "Ga": -0.02, "In": 0.0, "O": 0.97, "Sn": 0.0, "Zn": 0.02}, "PBEsol": {"F": 0.03, "Ga": -0.01, "In": 0.0, "O": 0.95, "Sn": 0.0, "Zn": 0.03}}, "isotopes": {"¹⁹F": {"I": "1/2", "γ/2π_MHz/T": 40.078, "natural_abundance_percent": 100.0, "tests_on_radicals": {"with s-like spin": {"all_electron_a_in_HSE06_MHz": 999, "VASP's_error_percent": {"HSE06": -1, "r²SCAN": 7, "PBEsol": 0}}, "with pure p spin": {"all_electron_a_in_HSE06_MHz": 153, "VASP's_error_percent": {"HSE06": 32, "r²SCAN": 205, "PBEsol": 59}}, "VASP's_error_in_b_in_HSE06_percent": 1}}, "¹¹⁹Sn": {"I": "1/2", "γ/2π_MHz/T": -15.966, "natural_abundance_percent": 8.59, "tests_on_radicals": {"with s-like spin": {"all_electron_a_in_HSE06_MHz": -4108, "VASP's_error_percent": {"HSE06": -2, "r²SCAN": -3, "PBEsol": 4}}, "with pure p spin": {"all_electron_a_in_HSE06_MHz": -1134, "VASP's_error_percent": {"HSE06": -9, "r²SCAN": -22, "PBEsol": 8}}, "VASP's_error_in_b_in_HSE06_percent": 0}}, "¹⁷O": {"I": "5/2", "γ/2π_MHz/T": -5.774, "Q_barn": -0.0256, "natural_abundance_percent": 0.038, "tests_on_radicals": {"with s-like spin": {"all_electron_a_in_HSE06_MHz": -275, "VASP's_error_percent": {"HSE06": 3, "r²SCAN": 15, "PBEsol": 6}}, "with pure p spin": {"all_electron_a_in_HSE06_MHz": -58.8, "VASP's_error_percent": {"HSE06": 5, "r²SCAN": 69, "PBEsol": 19}}, "VASP's_error_in_b_in_HSE06_percent": 2}}, "⁶⁹Ga": {"I": "3/2", "γ/2π_MHz/T": 10.248, "Q_barn": 0.171, "natural_abundance_percent": 60.108, "tests_on_radicals": {"with s-like spin": {"all_electron_a_in_HSE06_MHz": 1783, "VASP's_error_percent": {"HSE06": -1, "r²SCAN": -3, "PBEsol": 0}}, "with pure p spin": {"all_electron_a_in_HSE06_MHz": -310, "VASP's_error_percent": {"HSE06": 22, "r²SCAN": 31, "PBEsol": 5}}, "VASP's_error_in_b_in_HSE06_percent": -2}}, "⁶⁷Zn": {"I": "5/2", "γ/2π_MHz/T": 2.669, "Q_barn": 0.122, "natural_abundance_percent": 4.1, "tests_on_radicals": {"with s-like spin": {"all_electron_a_in_HSE06_MHz": 577, "VASP's_error_percent": {"HSE06": -2, "r²SCAN": -1, "PBEsol": 0}}, "VASP's_error_in_b_in_HSE06_percent": 3}}, "¹¹⁵In": {"I": "9/2", "γ/2π_MHz/T": 9.386, "Q_barn": 0.77, "natural_abundance_percent": 95.71, "tests_on_radicals": {"with s-like spin": {"all_electron_a_in_HSE06_MHz": 3007, "VASP's_error_percent": {"HSE06": -3, "r²SCAN": 0, "PBEsol": 1}}, "with pure p spin": {"all_electron_a_in_HSE06_MHz": -489, "VASP's_error_percent": {"HSE06": -3, "r²SCAN": 2, "PBEsol": -2}}, "VASP's_error_in_b_in_HSE06_percent": 0}}}, "about_the_shells": "No symmetry was imposed on the runs. The approximate point group has those of the crystal's operations that keep the nearby atoms within 0.07 Å (0.2 Å in a flexible network, if its bonds match), and the main spins and their couplings within 15%, in HSE06 or on a mesh if one was run. Spins and tensors are averaged over it, since the supercell and its k-point often have less symmetry than the defect. Where they split like nuclei by more than that, the group found is too low. A shell is the nuclei of one element that lie about as far from the defect's middle and whose principal values match within about 5% of the largest, by symmetry or by chance. Its values are their mean, and its place, neighbours and axis are those of one of them. Only the defect's own atoms, those with the most spin and the most strongly coupled are given, and none that lies nearly as close to the defect's image in the next cell. The values are for one frozen structure, whose spin can be gathered on fewer atoms than ESR finds. A real centre that hops or tunnels between like distortions shows their average, and one on another of the host's sites may differ.", "approximate_point_group": "Cs", "shells": [{"nucleus": "¹⁹F", "count": 1, "role": "the defect's own", "place_Å": "0.90 0.51 -0.07", "from_the_nearest_atom_with_the_most_spin_Å": 2.29, "neighbours": "2 Zn at 1.95 Å and 1 Sn at 2.07 Å", "spin_on_each_atom": {"HSE06": 0.021, "DD-PBE0": 0.021, "r²SCAN": 0.024, "PBEsol": 0.026}, "spin_in_its_sphere_in_HSE06": {"s": 0.001, "p": 0.019}, "isotropic_a_MHz": {"HSE06": 103, "DD-PBE0": 103, "r²SCAN": 106, "PBEsol": 88.1}, "core's_part_of_a_in_HSE06_MHz": -27.5, "axial_b_MHz": {"HSE06": 44.1, "DD-PBE0": 44.0, "r²SCAN": 48.1, "PBEsol": 50.1}, "principal_values_in_HSE06_MHz": [191, 58.8, 58.3], "axis_of_b_in_HSE06": "0.85 0.49 0.20"}, {"nucleus": "¹¹⁹Sn", "count": 1, "role": "the defect's own", "place_Å": "-0.90 -0.51 0.07", "from_the_nearest_atom_with_the_most_spin_Å": 4.28, "neighbours": "5 O at 2.01 to 2.11 Å and 1 F at 2.07 Å", "spin_on_each_atom": {"HSE06": 0.0, "DD-PBE0": 0.0, "r²SCAN": 0.0, "PBEsol": 0.0}, "spin_in_its_sphere_in_HSE06": {"d": 0.001}, "isotropic_a_MHz": {"HSE06": 21.6, "DD-PBE0": 21.2, "r²SCAN": 25.2, "PBEsol": 17.7}, "axial_b_MHz": {"HSE06": -0.84, "DD-PBE0": -0.86, "r²SCAN": -0.97, "PBEsol": -1.14}, "principal_values_in_HSE06_MHz": [22.5, 22.5, 20.0], "axis_of_b_in_HSE06": "0.86 0.50 -0.09"}, {"nucleus": "¹⁷O", "count": 1, "role": "the one with the most spin in HSE06", "place_Å": "2.76 1.63 0.66", "neighbours": "2 Ga at 1.81 to 2.01 Å", "spin_on_each_atom": {"HSE06": 0.536, "DD-PBE0": 0.535, "r²SCAN": 0.503, "PBEsol": 0.46}, "spin_in_its_sphere_in_HSE06": {"s": 0.008, "p": 0.464}, "isotropic_a_MHz": {"HSE06": -35.6, "DD-PBE0": -34.5, "r²SCAN": -65.5, "PBEsol": -21.7}, "core's_part_of_a_in_HSE06_MHz": 76.3, "axial_b_MHz": {"HSE06": -87.9, "DD-PBE0": -88.0, "r²SCAN": -82.6, "PBEsol": -73.3}, "principal_values_in_HSE06_MHz": [-211, 52.4, 52.2], "axis_of_b_in_HSE06": "0.58 0.34 0.74", "quadrupole_coupling_eQVzz/h_MHz": {"HSE06": -7.95, "DD-PBE0": -7.96, "r²SCAN": -7.04, "PBEsol": -6.02}, "η_in_HSE06": 0.8}, {"nucleus": "¹⁷O", "count": 1, "place_Å": "3.96 2.29 2.41", "from_the_nearest_atom_with_the_most_spin_Å": 2.22, "neighbours": "1 Ga at 1.90 Å and 2 Zn at 1.99 Å", "spin_on_each_atom": {"HSE06": 0.433, "DD-PBE0": 0.434, "r²SCAN": 0.424, "PBEsol": 0.408}, "spin_in_its_sphere_in_HSE06": {"s": 0.011, "p": 0.377}, "isotropic_a_MHz": {"HSE06": -66.0, "DD-PBE0": -65.0, "r²SCAN": -81.8, "PBEsol": -41.6}, "core's_part_of_a_in_HSE06_MHz": 62.1, "axial_b_MHz": {"HSE06": -71.9, "DD-PBE0": -72.0, "r²SCAN": -70.1, "PBEsol": -65.2}, "principal_values_in_HSE06_MHz": [-210, 6.04, 5.85], "axis_of_b_in_HSE06": "0.39 0.23 0.89", "quadrupole_coupling_eQVzz/h_MHz": {"HSE06": -5.74, "DD-PBE0": -5.74, "r²SCAN": -5.38, "PBEsol": -4.92}, "η_in_HSE06": 0.16}, {"nucleus": "⁶⁹Ga", "count": 1, "place_Å": "2.32 1.34 2.59", "from_the_nearest_atom_with_the_most_spin_Å": 2.01, "neighbours": "5 O at 1.90 to 2.01 Å", "spin_on_each_atom": {"HSE06": -0.012, "DD-PBE0": -0.012, "r²SCAN": -0.01, "PBEsol": -0.007}, "spin_in_its_sphere_in_HSE06": {"s": -0.007, "p": -0.01, "d": 0.001}, "isotropic_a_MHz": {"HSE06": -119, "DD-PBE0": -119, "r²SCAN": -102, "PBEsol": -78.6}, "axial_b_MHz": {"HSE06": -2.86, "DD-PBE0": -2.87, "r²SCAN": -2.22, "PBEsol": -1.07}, "principal_values_in_HSE06_MHz": [-125, -118, -115], "axis_of_b_in_HSE06": "0.70 0.40 -0.59", "quadrupole_coupling_eQVzz/h_MHz": {"HSE06": 9.51, "DD-PBE0": 9.54, "r²SCAN": 9.33, "PBEsol": 9.54}, "η_in_HSE06": 0.96}, {"nucleus": "⁶⁹Ga", "count": 1, "place_Å": "4.20 2.43 -0.10", "from_the_nearest_atom_with_the_most_spin_Å": 1.81, "neighbours": "4 O at 1.81 to 1.86 Å", "spin_on_each_atom": {"HSE06": -0.01, "DD-PBE0": -0.01, "r²SCAN": -0.008, "PBEsol": -0.004}, "spin_in_its_sphere_in_HSE06": {"s": -0.004, "p": -0.007, "d": 0.002}, "isotropic_a_MHz": {"HSE06": -76.0, "DD-PBE0": -75.8, "r²SCAN": -68.1, "PBEsol": -48.3}, "axial_b_MHz": {"HSE06": 1.29, "DD-PBE0": 1.3, "r²SCAN": 1.02, "PBEsol": 1.56}, "principal_values_in_HSE06_MHz": [-77.9, -76.7, -73.4], "axis_of_b_in_HSE06": "0.86 0.50 -0.11", "quadrupole_coupling_eQVzz/h_MHz": {"HSE06": 17.3, "DD-PBE0": 17.4, "r²SCAN": 17.3, "PBEsol": 17.7}, "η_in_HSE06": 0.11}, {"nucleus": "⁶⁷Zn", "count": 2, "place_Å": "4.05 4.27 2.61", "from_the_nearest_atom_with_the_most_spin_Å": 3.53, "neighbours": "4 O at 1.96 to 1.99 Å", "spin_on_each_atom": {"HSE06": 0.004, "DD-PBE0": 0.004, "r²SCAN": 0.008, "PBEsol": 0.012}, "spin_in_its_sphere_in_HSE06": {"s": -0.002, "p": -0.001, "d": 0.006}, "isotropic_a_MHz": {"HSE06": -8.93, "DD-PBE0": -8.82, "r²SCAN": -10.6, "PBEsol": -8.98}, "axial_b_MHz": {"HSE06": -0.86, "DD-PBE0": -0.86, "r²SCAN": -1.37, "PBEsol": -1.76}, "principal_values_in_HSE06_MHz": [-10.7, -8.93, -7.22], "quadrupole_coupling_eQVzz/h_MHz": {"HSE06": 6.42, "DD-PBE0": 6.44, "r²SCAN": 6.78, "PBEsol": 6.83}, "η_in_HSE06": 0.81}, {"nucleus": "¹¹⁵In", "count": 1, "place_Å": "4.03 2.32 5.60", "from_the_nearest_atom_with_the_most_spin_Å": 5.15, "neighbours": "6 O at 2.16 to 2.26 Å", "spin_on_each_atom": {"HSE06": -0.001, "DD-PBE0": -0.001, "r²SCAN": -0.001, "PBEsol": -0.001}, "spin_in_its_sphere_in_HSE06": {"p": -0.001}, "isotropic_a_MHz": {"HSE06": -8.47, "DD-PBE0": -8.3, "r²SCAN": -9.44, "PBEsol": -10.2}, "axial_b_MHz": {"HSE06": 0.1, "DD-PBE0": 0.09, "r²SCAN": 0.14, "PBEsol": 0.15}, "principal_values_in_HSE06_MHz": [-8.6, -8.53, -8.28], "axis_of_b_in_HSE06": "0.85 0.49 0.20", "quadrupole_coupling_eQVzz/h_MHz": {"HSE06": 209, "DD-PBE0": 209, "r²SCAN": 199, "PBEsol": 202}, "η_in_HSE06": 0.49}], "agreement_between_methods": {"about": "Each is against HSE06. The overlap is 1 − Σ|s − s′|/Σ(|s| + |s′|) over all atoms, and is 1 where their spins are the same. The counts and the mean are over the shells above that have a principal value of 5 MHz or more in HSE06, and the mean is of the changes' sizes, in the principal value whose axis lies nearest to that of HSE06's largest. DD-PBE0 has nearly HSE06's share of exact exchange in this host, so their agreement is little test.", "DD-PBE0": {"overlap_of_the_atoms'_spins": 1.0, "shells_with_the_same_sign_of_a": "8 of 8", "same_strongest_shell": true, "mean_change_in_the_largest_principal_value_percent": 1}, "r²SCAN": {"overlap_of_the_atoms'_spins": 0.96, "shells_with_the_same_sign_of_a": "8 of 8", "same_strongest_shell": true, "mean_change_in_the_largest_principal_value_percent": 12}, "PBEsol": {"overlap_of_the_atoms'_spins": 0.9, "shells_with_the_same_sign_of_a": "8 of 8", "same_strongest_shell": false, "mean_change_in_the_largest_principal_value_percent": 21}}, "host_crystal": {"space_group": "P2/m", "primitive_cell_Å": ["6.6346 0.0248 0.0275", "-1.6479 2.8543 0.0000", "1.6985 0.9806 8.6074"], "supercell_matrix": [[-2, -3, 1], [0, 3, -1], [-1, -3, -1]], "nearest_image_Å": 13.2}, "run_times": ["a rough start in PBEsol or PBEsol+U, an HSE06 relaxation, and the couplings in HSE06 and then in the three other methods, in VASP (169 atoms): 5,799 s on 32 vCPUs (AMD EPYC)."]}